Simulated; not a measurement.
{"formula": "Cs2KYbBr6", "space_group": "Fm-3m", "property": "refractive index and optical absorption", "method": {"name": "r²SCAN+rVV10 by independent particles, moved to HSE06's gap, without excitons, local fields, phonons or spin–orbit coupling", "program": "dft", "known_error": "We have no test on compounds of ytterbium, and in our tests on 54 other crystals with direct gaps over 1.2 eV, it missed the refractive index measured below the gap by 3% on average."}, "notes": ["Spin–orbit coupling, which is left out, splits a partly filled f shell, and may change the gap and this spectrum markedly.", "The onsets share the error of HSE06's gap. We have no test on such magnets, and in our tests on 44 magnetic insulators of 3d metals HSE06 missed the measured gap by 0.7 eV on average.", "The remaining notes are on the crystal's structure and ground state.", "r²SCAN binds trivalent Yb too weakly, by about 0.6 eV for each Yb atom beyond its usual error, and divalent YbCl₂ by 0.4, in our tests against measurement. It also puts Yb's filled 4f levels too high, which narrows the gap of a compound of divalent Yb or closes it.", "Beside the open 4f shell of trivalent Ce, Eu or Yb, the gap in r²SCAN+rVV10 usually opens at the 4f levels, and was 4 to 8 times too narrow in our tests on five oxides.", "r²SCAN+rVV10 can choose the wrong magnetic order, or give one to a crystal that really has none."], "caution": "Some of these results are doubtful; see the notes after them.", "values": {"refractive_index_at_long_wavelengths": 1.66, "electronic_permittivity": 2.77, "refractive_index_at_589_nm": 1.71, "abbe_number": 13, "onset_of_direct_absorption_at_1_per_μm_eV": 2.84, "onset_above_band_gap_eV": 0.0, "onset_of_direct_absorption_at_10_per_μm_eV": 3.36, "direct_absorption_at_589_nm_per_μm": 0, "efficiency_of_an_ideal_solar_cell_0.5_μm_thick_by_direct_absorption_percent": 6.0}, "structure": {"cell": {"a": 11.562}, "sites": [["Cs", "8c", 0.25, 0.25, 0.25], ["K", "4a", 0, 0, 0], ["Yb", "4b", 0.5, 0.5, 0.5], ["Br", "24e", 0.2639, 0, 0]], "relaxed_in": "r²SCAN+rVV10", "starting_structure": "a guess, made by putting other elements into another crystal's structure, and relaxing or resizing it with learned potentials"}, "ground_state": {"method": "r²SCAN+rVV10", "program": "dft", "energy_above_hull_meV_per_atom": 21, "magnetic_order": "antiferromagnetic", "kind_of_order_is_decided_in_this_method": false}, "notes_on_the_results": {"notes": ["The shift to HSE06's gap, of 2.38 eV, is probably set by d or f levels. It would then be false for the other transitions, and this spectrum far from the real one.", "Every transition is moved up by 2.38 eV, which makes the least direct gap 2.84 eV, as in HSE06. That is also its band gap, to within 0.02 eV.", "The transition across r²SCAN+rVV10's least direct gap is forbidden or nearly so: its Kane energy 2|p|²/m is under 0.01 eV. No transition at that point up to 3.0 eV higher has a mean Kane energy of 1 eV.", "Some polarisation reaches 1 per μm at 2.84 eV, and at 2.96 eV all of them do, a spread of 0.13 eV.", "Up to 10 eV, the mean ε₂, smoothed by 0.1 eV, has 5 peaks, of which the lowest in energy and the most prominent are 0.77 at 3.3 eV, 0.73 at 4.3 eV, 4.3 at 8.5 eV and 3.4 at 9.8 eV.", "Sunlight (AM1.5G) offers 2.9 mA/cm² above the band gap of 2.83 eV, of which a film 500 nm thick on a mirror, with no reflection at its front, absorbs 2.6. With only the radiative loss of a perfect absorber with that gap, a film's efficiency would be 6.0%. That is as uncertain as the absorption near the edge.", "The shift exceeds the gap that it corrects, so the strength of the absorption near the edge is uncertain. Where that absorption is strong, the index is uncertain too, even at long wavelengths. In a magnet one shift for all transitions is crude, and those within an ion's own shell, which colour many such crystals, are missing. Its magnetic order, with its orbitals, has less symmetry than the given structure, and so adds to any difference between polarisations. Domains, or warmth, would average that part out. r²SCAN+rVV10 misplaces the f levels of Yb, so the transitions from or to them are unreliable.", "The order of its spins splits polarisations that the given structure makes alike, so the spread of the onsets is unsure, and the birefringence may owe something to that order.", "The remaining notes are on the crystal's structure and ground state.", "The magnetic order is undecided, since the lowest states are too close to rank with confidence. The spins lie 8.1 Å or more apart and hardly couple, so they would be paramagnetic at all but the lowest temperatures.", "A distortion to a lower symmetry strains the crystal by up to 0.9% and shifts atoms by up to 0.01 Å, which is averaged out in the structure that is given."]}, "run_times": {"this_property": ["HSE06 single point with band energies (20 atoms, 16 k-points, bands at 2 k-points, spin-polarised): 9.7 min on 16 vCPUs (Intel Xeon).", "r²SCAN+rVV10 single point with independent-particle optics, 2 runs (20 atoms, 64 k-points, spin-polarised): 39 s (1 k-point for the optics, 38 empty bands) and 17 min (139 empty bands, k·p interpolation between the k-points) on 16 vCPUs.", "Together these used 7.2 vCPU-hours."]}}